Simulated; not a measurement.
{"formula": "Ba3PdSn2O9", "space_group": "P-3m1", "property": "phonon spectrum", "method": {"name": "harmonic phonons by finite displacements in r²SCAN", "program": "The DFT code for the forces and phonopy 4.13 for the interpolation, with our own scripts for the force constants and sums", "known_error": "In our tests of r²SCAN on insulators without moments, the highest optical frequency at Γ, without any longitudinal shift, was typically 1.3% from the measured one (91 crystals) and the entropy at 298 K 1.2% (62), with nine in ten within about 6 and 4%, but one soft polar mode was 30% too low."}, "notes": ["The force constants are from frozen waves at 4 distinct wavevectors, on a superlattice that is at least 11 Å across.", "The LO–TO splitting is from Born charges and ε∞ found by perturbation theory with r²SCAN.", "The optical frequencies at Γ are without the shift of the longitudinal modes.", "The sums over the modes are given whether or not the crystal survives to each temperature, and leave out anharmonicity and thermal expansion.", "An instability between the calculated wavevectors could be missed, as could a weak one to a uniform strain.", "The Debye temperature is that of a Debye spectrum with the same mean frequency, and can lie far from the usual one, which rests on the sound waves.", "The dispersion's lines are in the reciprocal axes of the conventional cell, and run from Γ up to the wave that doubles the primitive cell. A point with * is interpolated, which is least sure for the lowest branches, and can make a real mode imaginary. At ζ = 0 the longitudinal modes have their shift for that direction.", "The values leave out spin–orbit coupling.", "The remaining notes are on the crystal's structure and ground state.", "The gap of an oxide of Zn, Cd, In or tetravalent Sn in r²SCAN is often half the real one."], "caution": "Some of these results are doubtful; see the notes after them.", "structure": {"cell": {"a": 5.794, "c": 7.095}, "sites": [["Ba", "1a", 0, 0, 0], ["Ba", "2d", "1/3", "2/3", 0.3405], ["Pd", "1b", 0, 0, 0.5], ["Sn", "2d", "1/3", "2/3", 0.8332], ["O", "3e", 0.5, 0, 0], ["O", "6i", 0.1651, 0.8349, 0.6661]], "relaxed_in": "r²SCAN", "starting_structure": "a calculated one from the Alexandria database"}, "values": {"has_imaginary_modes": null, "highest_frequency_cm-1": 758, "optical_frequencies_at_gamma_cm-1": [75, 109, 109, 109, 112, 112, 114, 124, 124, 138, 138, 138, 146, 154, 154, 215, 218, 218, 226, 229, 229, 239, 239, 245, 273, 273, 274, 274, 275, 316, 316, 329, 352, 457, 457, 590, 603, 603, 609, 609, 697, 755], "highest_longitudinal_frequency_at_gamma_cm-1": 758, "frequencies_at_zone_boundary_cm-1": {"A": [14, 57, 57, 75, 75, 77, 77, 108, 116, 121, 121, 125, 155, 156, 156, 159, 159, 171, 179, 202, 229, 229, 231, 231, 244, 244, 253, 253, 281, 285, 285, 303, 317, 317, 340, 374, 514, 514, 543, 543, 630, 630, 679, 700, 757], "M": [88, 89, 95, 98, 101, 101, 110, 110, 113, 121, 154, 161, 164, 168, 175, 176, 186, 187, 198, 221, 222, 227, 232, 234, 237, 245, 249, 270, 275, 280, 280, 293, 298, 353, 361, 378, 479, 501, 546, 590, 614, 631, 661, 721, 735], "L": [93, 94, 100, 102, 103, 104, 109, 116, 124, 136, 141, 149, 160, 169, 169, 172, 175, 194, 216, 217, 221, 226, 235, 235, 239, 241, 245, 271, 276, 285, 286, 290, 297, 348, 361, 368, 455, 488, 588, 605, 607, 617, 646, 713, 740]}, "dispersion_cm-1": {"(ζ, 0, 0)": {"ζ = 0": [0, 0, 0, 75, 109, 109, 109, 112, 112, 114, 124, 124, 138, 139, 146, 147, 154, 154, 215, 218, 218, 226, 229, 239, 239, 245, 271, 273, 274, 274, 275, 297, 316, 329, 330, 352, 457, 492, 590, 603, 603, 609, 690, 697, 755], "ζ = 1/4*": [56, 57, 94, 95, 99, 107, 109, 114, 114, 116, 127, 142, 143, 152, 156, 164, 178, 182, 204, 208, 221, 226, 228, 231, 245, 247, 258, 264, 274, 284, 288, 295, 309, 332, 355, 361, 473, 522, 536, 575, 623, 624, 674, 712, 747], "ζ = 1/2": [88, 89, 95, 98, 101, 101, 110, 110, 113, 121, 154, 161, 164, 168, 175, 176, 186, 187, 198, 221, 222, 227, 232, 234, 237, 245, 249, 270, 275, 280, 280, 293, 298, 353, 361, 378, 479, 501, 546, 590, 614, 631, 661, 721, 735]}, "(ζ, ζ, 0)": {"ζ = 0": [0, 0, 0, 75, 109, 109, 109, 112, 112, 114, 124, 124, 138, 139, 146, 147, 154, 154, 215, 218, 218, 226, 229, 239, 239, 245, 271, 273, 274, 274, 275, 297, 316, 329, 330, 352, 457, 492, 590, 603, 603, 609, 690, 697, 755], "ζ = 1/3*": [88, 94, 97, 97, 102, 102, 116, 118, 118, 135, 147, 147, 158, 158, 158, 204, 207, 207, 213, 213, 215, 232, 232, 238, 245, 245, 248, 263, 277, 277, 277, 289, 289, 359, 359, 379, 456, 545, 545, 599, 610, 610, 651, 730, 730], "ζ = 1/2": [88, 89, 95, 98, 101, 101, 110, 110, 113, 121, 154, 161, 164, 168, 175, 176, 186, 187, 198, 221, 222, 227, 232, 234, 237, 245, 249, 270, 275, 280, 280, 293, 298, 353, 361, 378, 479, 501, 546, 590, 614, 631, 661, 721, 735]}, "(0, 0, ζ)": {"ζ = 0": [0, 0, 0, 75, 109, 109, 109, 112, 112, 114, 124, 124, 138, 138, 146, 149, 154, 154, 215, 218, 218, 229, 229, 239, 239, 245, 255, 273, 273, 274, 274, 309, 316, 316, 329, 369, 457, 457, 603, 603, 609, 609, 680, 697, 758], "ζ = 1/4*": [43, 43, 50, 71, 88, 88, 98, 98, 110, 119, 119, 119, 143, 143, 147, 163, 165, 165, 210, 211, 225, 225, 231, 231, 235, 235, 266, 266, 273, 280, 280, 309, 316, 316, 329, 373, 478, 478, 575, 575, 624, 624, 679, 699, 757], "ζ = 1/2": [14, 57, 57, 75, 75, 77, 77, 108, 116, 121, 121, 125, 155, 156, 156, 159, 159, 171, 179, 202, 229, 229, 231, 231, 244, 244, 253, 253, 281, 285, 285, 303, 317, 317, 340, 374, 514, 514, 543, 543, 630, 630, 679, 700, 757]}}, "density_of_states": {"bin_width_cm-1": 40, "percent_of_modes": [0, 2, 18, 10, 10, 13, 12, 8, 4, 3, 0, 1, 3, 2, 3, 5, 2, 2, 3]}, "mean_frequency_cm-1": 281, "mean_frequency_by_element_cm-1": {"Ba": 114, "Pd": 244, "Sn": 214, "O": 355}, "debye_temperature_of_the_mean_frequency_K": 538, "widest_gap_cm-1": 76, "branch_groups": [{"branches": 36, "range_cm-1": [0, 379], "kinetic_energy_percent": {"O": 51, "Ba": 25, "Sn": 16}}, {"branches": 6, "range_cm-1": [455, 631], "kinetic_energy_percent": {"O": 96}}, {"branches": 1, "range_cm-1": [645, 690], "kinetic_energy_percent": {"O": 96}}, {"branches": 2, "range_cm-1": [697, 758], "kinetic_energy_percent": {"O": 97}}], "zero_point_energy_meV_per_atom": 52.2, "vibrational_free_energy_meV_per_atom": {"50 K": 52, "100 K": 50, "200 K": 37, "298 K": 16, "600 K": -88, "1000 K": -284}, "vibrational_entropy_J_per_K_mol_atoms": {"50 K": 1.7, "100 K": 6.8, "200 K": 16.9, "298 K": 24.7, "600 K": 40.5, "1000 K": 52.8}, "isochoric_heat_capacity_J_per_K_mol_atoms": {"50 K": 4.2, "100 K": 11.0, "200 K": 17.9, "298 K": 20.9, "600 K": 23.7, "1000 K": 24.5}, "isochoric_specific_heat_at_298_K_J_per_g_K": 0.348, "mean_on_site_force_constant_N_per_m": {"Ba": 115, "Pd": 436, "Sn": 388, "O": 153}, "rms_displacement_along_one_axis_at_298_K_Å": null, "rms_displacement_along_one_axis_at_0_K_Å": null, "rms_displacement_by_axis_at_298_K_Å": null}, "ground_state": {"method": "r²SCAN", "program": "dft", "energy_above_hull_meV_per_atom": 57, "magnetic_order": "none"}, "notes_on_the_results": {"notes": ["The mode of 14 cm⁻¹ at A is within the calculation's noise of zero, and so might be imaginary.", "The zone's boundary is listed only where a wave doubles the cell. The softest mode there has 100% of its kinetic energy on O, and moves the atoms mostly perpendicular to c. O moves furthest.", "A mode at Γ or on the zone's boundary is too soft, beside the calculation's noise, to be sure of its frequency or that it's real, so the displacements are unsettled and may be far off, and the sums at 50 to 200 K are less sure than the rest."]}, "run_times": {"this_property": ["r²SCAN single point (15 atoms, 288 k-points): 27 s on 4 vCPUs (Intel Xeon).", "r²SCAN single point, 52 runs: from 26 s (15 atoms, 288 k-points) to 2.0 min (30 atoms, 144 k-points) on 16 vCPUs (Intel Xeon), summing to 62 min.", "r²SCAN DFPT permittivity and Born charges with their ground state (15 atoms, 243 k-points, further k-points of its own for the field's response): 38 s on 16 vCPUs (Intel Xeon).", "phonopy, phonon spectrum and thermal properties from given force constants (15 atoms): 4 s on 4 vCPUs (AMD EPYC).", "phonopy, phonon density of states from given force constants (15 atoms): 2 s on 4 vCPUs (AMD EPYC).", "phonopy, phonon dispersion from given force constants (15 atoms): 1 s on 4 vCPUs (AMD EPYC).", "Together these used 17 vCPU-hours."]}}